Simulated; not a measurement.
{"layers_of": "C2H5", "formula": "C2H5", "series": "Only the coverage changes.", "face": "RhAl(110)", "about": "Part of a network of reactions for the thermal atomic layer deposition of RhAl on itself. The slab was cut from the crystal at rev-vdW-DF2's lattice (a = 2.990 Å), and is 6.4 Å thick, with its lowest 50% of atoms held and Al and Rh outermost. In rev-vdW-DF2 it had the lowest surface energy of 8 endings of 5 low-index faces that aren't polar, each in its smallest cell, at chemical potentials midway between those of the film's equilibria with its two neighbouring solids. In rev-vdW-DF2's tests of this slab with Cl, CO and an adatom, a finer k-mesh than the energies' moved an energy of adsorption by up to 0.04 eV (2.3%), a wider cell (where the site was the same) by 0.009 eV (0.5%), and more held layers by 0.06 eV (3.7%), where the percentages are of those energies' mean size.", "method": "Plane-wave PAW DFT in our DFT code. rev-vdW-DF2 made the structures and vibrations, from starts that learned potentials proposed, and r²SCAN+rVV10, optB88-vdW and RPBE are single points on those structures. optB88-vdW is close kin to rev-vdW-DF2, so their agreement shows little. RPBE has no dispersion, so it binds large fragments too weakly, to the slab and to each other. A star marks what is adsorbed. Energies are electronic, with no zero-point energy unless they say so. PET-MAD ran with D3 dispersion. The slab is Al32Rh32, with its lowest 32 atoms held, in a cell of 1.01 nm² by 25 Å, with a dipole correction. Its k-mesh is 2×2 shifted for structures and 3×3 for energies, which are extrapolated from a Gaussian smearing of 0.2 eV. Each energy had a search for lower electronic states. rev-vdW-DF2's also tested for a magnet, and the other methods have spin only where it found one. Each layer is the lowest that was found with every copy whole and touching the slab, and with no atom of the slab over about 1.8 Å from its site. It has to repeat with the cell, so an order that doesn't fit is missed. Copies may not come within bonding distance, of about 1.25 single bonds, except by metal, Si or B atoms, or as bare P. Nothing here tests a layer against breaking up, or against a compound of the film.", "known_errors": ["Against 9 binding energies of H, O and small molecules on Ru, Rh and Ir, derived from measurements, the mean absolute error was 0.33 eV (29% of the mean size) in rev-vdW-DF2, 0.49 (43%) in r²SCAN+rVV10, 0.33 (29%) in optB88-vdW and 0.29 (25%) in RPBE. In rev-vdW-DF2, all of them were too strong. RPBE's error is mostly that of NH₃ and two alkanes, which it binds too weakly or not at all. In rev-vdW-DF2, 7 differences between them of over 0.2 eV (0.61 on average) were 25% off, and 100% had the right sign. So rev-vdW-DF2 missed our pass mark (0.2 eV and 25%, with differences under 50% off and 85% right in sign). Trends between faces are barely tested. No measured case had a halogen, a precursor or a large ligand, or was on Mo or a compound.", "Against the 7 densest layers seen in vacuum on Ru and Rh, the mean absolute error was 0.10 of a layer (17% of the mean size) in rev-vdW-DF2, 0.14 (23%) in r²SCAN+rVV10, 0.10 (17%) in optB88-vdW and 0.08 (14%) in RPBE. Ours end where one more molecule binds by under 30 kT, partly at assumed temperatures, and Cl's and Br's were 56% and 31% too dense in rev-vdW-DF2, though slow sticking may limit the measured ones. Against 2 measured falls of binding with coverage on Ru, the mean absolute error was 0.18 eV (41% of the mean size) in rev-vdW-DF2, 0.15 (34%) in r²SCAN+rVV10, 0.18 (40%) in optB88-vdW and 0.07 (16%) in RPBE. So rev-vdW-DF2 met our pass mark (20% in the layers, and 0.2 eV and 50% in the falls). No measured case was of a large ligand, or on Mo or a compound.", "For 42 random fragments and faces, a search twice as long from another seed differed by 0.010 eV a copy on average over 216 counts (4% of their mean change with coverage), and 0.24 at worst, where no atom of the slab had moved by over 0.8 Å. Where one had, it was 0.037 eV a copy on average over 69 counts (11% of their mean change with coverage), and 0.23 at worst.", "In 54 random cases with no spin in the narrower cells, VASP's r²SCAN+rVV10 gave the changes in a copy's mean energy with coverage within 0.011 eV of this program's on average (2.4% of their mean size), and 0.05 eV at worst."], "search": "At each count the learned potential PET-MAD began 48 to 112 relaxations, of ordered and random arrangements and of changes to the lowest. Another learned potential also ranked the lowest, with short anneals. DFT relaxed up to 5 of each count, and a lower one may exist.", "reaction": "2 CH4(g) → C2H5* + 1.5 H2(g)", "how_to_read": "A further copy's energy is the mean for those added since the row before. Structures have z from the clean slab's highest atom, and leave out H. Distances between copies leave out H.", "clean_face_in_rev-vdW-DF2": {"sides_Å": [[10.36, 0.0], [-3.45, 9.76]], "repeats_of_its_smallest_cell": 8, "work_function_eV": 5.05, "highest_atoms_Å": "Al 6.90 6.10 -2.19; Al 1.73 6.10 -2.19; Al 5.18 3.66 -2.19; Al 8.63 1.22 -2.19; Al 0.00 3.66 -2.19; Al 3.45 1.22 -2.19; Al 3.45 8.54 -2.19; Al -1.73 8.54 -2.19; Rh 4.32 6.10 -2.25; Rh -0.86 6.10 -2.25; Rh 2.59 3.66 -2.25; Rh 6.04 1.22 -2.25; Rh 7.77 3.66 -2.25; Rh 0.86 1.22 -2.25; Rh 0.86 8.54 -2.25; Rh 6.04 8.54 -2.25; Al 5.18 7.32 0.00; Al 0.00 7.32 0.00; Al 3.45 4.88 0.00; Al 6.91 2.44 0.00; Al -1.72 4.88 0.00; Al 1.73 2.44 0.00; Al 5.18 0.00 0.00; Al 0.00 0.00 0.00; Rh 6.04 4.88 -0.18; Rh 0.87 4.88 -0.19; Rh 4.32 2.44 -0.19; Rh 7.77 0.00 -0.19; Rh -0.86 2.44 -0.18; Rh 2.59 0.00 -0.19; Rh 2.59 7.32 -0.19; Rh -2.59 7.32 -0.19"}, "layers": [{"copies": 1, "per_nm²": 1.0, "each_further_copy_eV": {"rev-vdW-DF2": 1.27, "r²SCAN+rVV10": 1.39, "optB88-vdW": 1.25, "RPBE": 1.94, "range": "0.69 eV, 47% of their mean size (0.14 eV without RPBE)", "signs": "agree"}, "in_rev-vdW-DF2": {"copies_by_their_bonds": {"C to 1 Rh": 1}, "bonds_to_the_slab_Å": {"C–Rh": "2.20"}, "mean_bader_charge_e": -0.2, "work_function_eV": 4.83, "largest_move_of_a_slab_atom_Å": 0.14, "structure_Å": "C -0.84 2.46 2.16; C 0.20 1.63 2.89"}}, {"copies": 3, "per_nm²": 3.0, "each_further_copy_eV": {"rev-vdW-DF2": 1.24, "r²SCAN+rVV10": 1.36, "optB88-vdW": 1.21, "RPBE": 1.99, "range": "0.78 eV, 54% of their mean size (0.15 eV without RPBE)", "signs": "agree"}, "mean_of_all_copies_eV": {"rev-vdW-DF2": 1.25, "r²SCAN+rVV10": 1.37, "optB88-vdW": 1.22, "RPBE": 1.98}, "in_rev-vdW-DF2": {"copies_by_their_bonds": {"C to 1 Rh": 3}, "bonds_to_the_slab_Å": {"C–Rh": "2.19 to 2.20"}, "to_the_nearest_other_copy_Å": "3.89 to 3.93", "mean_bader_charge_e": -0.21, "work_function_eV": 4.62, "largest_move_of_a_slab_atom_Å": 0.15, "structure_Å": "C 4.32 9.87 2.15; C 2.97 9.72 2.86; C 0.86 5.04 2.15; C 1.07 3.74 2.91; C -0.85 9.81 2.16; C -2.19 9.57 2.86"}}, {"copies": 4, "per_nm²": 4.0, "each_further_copy_eV": {"rev-vdW-DF2": 1.17, "r²SCAN+rVV10": 1.21, "optB88-vdW": 1.14, "RPBE": 1.99, "range": "0.85 eV, 62% of their mean size (0.07 eV without RPBE)", "signs": "agree"}, "mean_of_all_copies_eV": {"rev-vdW-DF2": 1.23, "r²SCAN+rVV10": 1.33, "optB88-vdW": 1.2, "RPBE": 1.98}, "in_rev-vdW-DF2": {"copies_by_their_bonds": {"C to 1 Rh": 4}, "bonds_to_the_slab_Å": {"C–Rh": "2.20"}, "to_the_nearest_other_copy_Å": "4.00", "mean_bader_charge_e": -0.21, "work_function_eV": 4.43, "largest_move_of_a_slab_atom_Å": 0.13, "structure_Å": "C 0.86 4.98 2.14; C -0.27 4.24 2.86; C 4.31 2.54 2.14; C 3.18 1.80 2.86; C 4.31 9.86 2.14; C 3.18 9.13 2.86; C 7.76 7.42 2.14; C 6.64 6.68 2.86"}}, {"copies": 5, "per_nm²": 4.9, "each_further_copy_eV": {"rev-vdW-DF2": 1.38, "r²SCAN+rVV10": 1.48, "optB88-vdW": 1.35, "RPBE": 2.52, "range": "1.17 eV, 70% of their mean size (0.13 eV without RPBE)", "signs": "agree"}, "mean_of_all_copies_eV": {"rev-vdW-DF2": 1.26, "r²SCAN+rVV10": 1.36, "optB88-vdW": 1.23, "RPBE": 2.09}, "in_rev-vdW-DF2": {"copies_by_their_bonds": {"C to 1 Rh": 5}, "bonds_to_the_slab_Å": {"C–Rh": "2.18 to 2.21"}, "to_the_nearest_other_copy_Å": "3.35 to 3.83", "mean_bader_charge_e": -0.21, "work_function_eV": 4.35, "largest_move_of_a_slab_atom_Å": 0.18, "structure_Å": "C 4.07 9.75 2.14; C 3.67 8.44 2.82; C 0.95 4.80 2.15; C 0.68 3.46 2.82; C 4.22 2.18 2.12; C 3.74 0.87 2.75; C -1.93 7.49 2.07; C -2.81 8.39 2.94; C 6.13 4.93 2.17; C 7.22 4.11 2.86"}}, {"copies": 6, "per_nm²": 5.9, "each_further_copy_eV": {"rev-vdW-DF2": 1.56, "r²SCAN+rVV10": 1.63, "optB88-vdW": 1.54, "RPBE": 2.77, "range": "1.23 eV, 66% of their mean size (0.09 eV without RPBE)", "signs": "agree"}, "mean_of_all_copies_eV": {"rev-vdW-DF2": 1.31, "r²SCAN+rVV10": 1.41, "optB88-vdW": 1.28, "RPBE": 2.2}, "in_rev-vdW-DF2": {"copies_by_their_bonds": {"C to 1 Rh": 5, "C to 1 Al and 1 Rh": 1}, "bonds_to_the_slab_Å": {"C–Al": "2.44", "C–Rh": "2.18 to 2.26"}, "to_the_nearest_other_copy_Å": "3.36 to 3.58", "mean_bader_charge_e": -0.24, "work_function_eV": 4.23, "largest_move_of_a_slab_atom_Å": 0.17, "structure_Å": "C 0.49 5.17 2.11; C 1.52 4.54 3.03; C 3.72 7.14 1.88; C 2.97 7.81 3.03; C 2.15 0.25 2.09; C 3.24 -0.33 2.99; C 7.57 7.01 2.13; C 7.09 5.70 2.76; C 9.42 2.10 2.12; C 8.92 0.80 2.74; C 4.54 2.80 2.13; C 5.78 2.28 2.84"}}, {"copies": 7, "per_nm²": 6.9, "each_further_copy_eV": {"rev-vdW-DF2": 2.87, "r²SCAN+rVV10": 2.99, "optB88-vdW": 2.68, "RPBE": 3.96, "range": "1.28 eV, 41% of their mean size (0.31 eV without RPBE)", "signs": "agree"}, "mean_of_all_copies_eV": {"rev-vdW-DF2": 1.53, "r²SCAN+rVV10": 1.63, "optB88-vdW": 1.48, "RPBE": 2.45}, "in_rev-vdW-DF2": {"copies_by_their_bonds": {"C to 1 Rh": 4, "C to 1 Al": 3}, "bonds_to_the_slab_Å": {"C–Al": "2.04 to 2.08", "C–Rh": "2.18 to 2.21"}, "to_the_nearest_other_copy_Å": "3.21 to 3.45", "mean_bader_charge_e": -0.4, "work_function_eV": 4.33, "largest_move_of_a_slab_atom_Å": 0.32, "structure_Å": "C 3.51 9.31 1.96; C 4.51 8.84 3.01; C 3.34 0.20 2.01; C 2.35 0.80 3.00; C 3.58 5.38 2.29; C 3.16 4.48 3.45; C 7.69 7.55 2.13; C 7.32 6.37 3.02; C 5.96 3.09 1.84; C 6.34 2.83 3.31; C -0.85 2.01 2.08; C -0.41 3.13 2.99; C 0.32 6.36 2.03; C 0.74 6.93 3.39"}}, {"copies": 8, "per_nm²": 7.9, "each_further_copy_eV": {"rev-vdW-DF2": 2.92, "r²SCAN+rVV10": 2.85, "optB88-vdW": 3.13, "RPBE": 4.43, "range": "1.58 eV, 47% of their mean size (0.28 eV without RPBE)", "signs": "agree"}, "mean_of_all_copies_eV": {"rev-vdW-DF2": 1.71, "r²SCAN+rVV10": 1.79, "optB88-vdW": 1.69, "RPBE": 2.7}, "in_rev-vdW-DF2": {"copies_by_their_bonds": {"C to 1 Rh": 8}, "bonds_to_the_slab_Å": {"C–Rh": "2.17 to 2.26"}, "to_the_nearest_other_copy_Å": "3.15", "mean_bader_charge_e": -0.29, "work_function_eV": 4.04, "largest_move_of_a_slab_atom_Å": 0.15, "structure_Å": "C 6.82 0.67 1.84; C 7.49 0.23 3.16; C -0.08 5.56 1.84; C 0.59 5.12 3.16; C 6.82 8.00 1.84; C 7.49 7.56 3.16; C 3.37 3.12 1.84; C 4.04 2.68 3.16; C 6.05 4.85 2.10; C 6.99 4.28 3.15; C -0.85 9.73 2.10; C 0.08 9.16 3.15; C 2.60 7.29 2.10; C 3.53 6.72 3.15; C -0.85 2.41 2.10; C 0.08 1.84 3.15"}}, {"copies": 9, "per_nm²": 8.9, "each_further_copy_eV": {"rev-vdW-DF2": 3.87, "r²SCAN+rVV10": 4.07, "optB88-vdW": 3.6, "RPBE": 5.17, "range": "1.57 eV, 38% of their mean size (0.47 eV without RPBE)", "signs": "agree"}, "mean_of_all_copies_eV": {"rev-vdW-DF2": 1.95, "r²SCAN+rVV10": 2.04, "optB88-vdW": 1.9, "RPBE": 2.97}, "in_rev-vdW-DF2": {"copies_by_their_bonds": {"C to 1 Al": 3, "C to 1 Rh": 2, "C to 1 Al; H to 1 Rh": 1, "C to 1 Al and 1 Rh; H to 1 Al; H to 1 Rh": 1, "C to 1 Al and 1 Rh; H to 1 Al": 1, "C to 1 Al and 1 Rh": 1}, "bonds_to_the_slab_Å": {"C–Al": "2.06 to 2.35", "C–Rh": "2.21 to 2.33", "H–Al": "1.90 to 1.94", "H–Rh": "1.94 to 2.01"}, "to_the_nearest_other_copy_Å": "2.93 to 3.19", "mean_bader_charge_e": -0.48, "work_function_eV": 4.23, "largest_move_of_a_slab_atom_Å": 0.67, "structure_Å": "C 8.31 0.53 1.99; C 7.52 0.76 3.28; C -2.45 10.18 1.76; C -2.61 9.74 3.21; C -0.54 7.02 2.61; C -0.19 7.54 4.02; C 2.59 7.65 2.13; C 2.57 6.59 3.21; C 4.47 4.08 1.71; C 4.44 3.72 3.21; C 4.98 1.20 1.75; C 4.02 0.82 2.86; C 1.40 3.77 1.84; C 0.64 3.49 3.13; C 6.08 7.08 2.07; C 5.66 7.32 3.54; C 8.00 4.05 2.33; C 7.86 4.58 3.76"}}, {"copies": 10, "per_nm²": 9.9, "each_further_copy_eV": {"rev-vdW-DF2": 5.26, "r²SCAN+rVV10": 5.27, "optB88-vdW": 5.53, "RPBE": 7.11, "range": "1.85 eV, 32% of their mean size (0.27 eV without RPBE)", "signs": "agree"}, "mean_of_all_copies_eV": {"rev-vdW-DF2": 2.28, "r²SCAN+rVV10": 2.36, "optB88-vdW": 2.26, "RPBE": 3.39}, "in_rev-vdW-DF2": {"copies_by_their_bonds": {"C to 1 Rh": 4, "C to 1 Al and 1 Rh; H to 1 Al": 4, "C to 1 Al": 1, "C to 1 Al; H to 1 Rh": 1}, "bonds_to_the_slab_Å": {"C–Al": "2.07 to 2.39", "C–Rh": "2.15 to 2.47", "H–Al": "1.86 to 2.01", "H–Rh": "1.89"}, "to_the_nearest_other_copy_Å": "2.75 to 3.10", "mean_bader_charge_e": -0.4, "work_function_eV": 3.98, "largest_move_of_a_slab_atom_Å": 0.62, "structure_Å": "C 4.19 2.80 2.04; C 4.35 2.19 3.44; C 8.78 3.81 1.82; C 9.06 3.76 3.33; C -0.30 9.59 1.87; C 1.09 9.37 2.41; C 2.32 5.18 1.93; C 2.12 4.60 3.35; C 7.51 1.22 2.02; C 7.45 0.51 3.38; C -0.27 6.66 2.55; C 0.18 7.08 3.96; C 6.33 5.44 2.05; C 6.11 4.67 3.36; C 4.01 7.74 1.73; C 4.12 7.26 3.20; C -3.28 8.44 1.87; C -2.96 8.08 3.34; C 0.74 2.32 1.89; C 0.49 1.51 3.17"}}, {"copies": 12, "per_nm²": 11.9, "each_further_copy_eV": {"rev-vdW-DF2": 7.18, "r²SCAN+rVV10": 7.16, "optB88-vdW": 7.35, "RPBE": 9.11, "range": "1.95 eV, 25% of their mean size (0.19 eV without RPBE)", "signs": "agree"}, "mean_of_all_copies_eV": {"rev-vdW-DF2": 3.1, "r²SCAN+rVV10": 3.16, "optB88-vdW": 3.11, "RPBE": 4.34}, "in_rev-vdW-DF2": {"copies_by_their_bonds": {"C to 1 Al": 4, "C to 1 Al and 1 Rh; H to 1 Al": 4, "C to 1 Rh": 4}, "bonds_to_the_slab_Å": {"C–Al": "2.04 to 2.38", "C–Rh": "2.19 to 2.31", "H–Al": "1.94 to 2.00"}, "to_the_nearest_other_copy_Å": "2.70 to 2.75", "mean_bader_charge_e": -0.42, "work_function_eV": 3.98, "largest_move_of_a_slab_atom_Å": 0.17, "structure_Å": "C -2.22 5.30 1.96; C -2.02 4.79 3.39; C 6.40 2.85 1.92; C 6.59 2.37 3.36; C 1.23 10.18 1.96; C 1.43 9.67 3.39; C -0.50 7.73 1.92; C -0.31 7.25 3.36; C 4.80 5.46 1.71; C 5.06 4.88 3.10; C 3.01 3.05 1.80; C 3.31 2.45 3.17; C 1.35 0.57 1.71; C 1.61 -0.01 3.10; C 6.47 7.94 1.80; C 6.76 7.34 3.17; C 2.68 7.71 1.92; C 3.12 7.04 3.19; C 0.98 5.23 2.05; C 1.30 4.70 3.44; C -0.77 2.83 1.92; C -0.33 2.16 3.19; C 4.43 10.11 2.05; C 4.75 9.58 3.44"}}], "denser_layers": "The search stopped once further copies bound over 3.5 eV more weakly than a lone one on PET-MAD. Beyond 9 in the cell further copies bind over 3.5 eV more weakly than a lone one in rev-vdW-DF2, so those rows are forced packings. A real layer may saturate well before that.", "lower_structures": ["In rev-vdW-DF2, with 12 in the cell, a start in which two copies came within bonding distance ended 17.62 eV a cell lower, so that layer is at best metastable."], "whether_the_methods_agree_on_further_copies": {"margin_eV": 0.05, "on_each_member's_sign": {"agree": 10, "disagree": 0}, "on_each_pair's_order": {"agree": 41, "disagree": 2, "too_close_to_tell": 2}}, "run_times": ["a search for a fragment's layers with the learned potential PET-MAD (148 atoms): 6,263 s on 16 vCPUs (AMD EPYC).", "anneals by molecular dynamics, and relaxations with a learned potential, and not DFT, 10 runs (71 to 148 atoms): 83 to 161 s each on one shared H100.", "relaxations with a learned potential, and not DFT, 10 runs (71 to 148 atoms): 1 to 2 s each on one shared H100.", "rev-vdW-DF2 relaxation of a slab in our DFT code, 42 runs (64 to 148 atoms): 21 to 1,324 s each on 16 vCPUs (AMD EPYC, Intel Xeon).", "rev-vdW-DF2 single point on a slab in our DFT code, with a search for lower electronic states, 12 runs (64 to 148 atoms): 12 to 398 s each on 16 vCPUs (AMD EPYC, Intel Xeon).", "r²SCAN+rVV10 single point on a slab in our DFT code, with a search for lower electronic states, 11 runs (64 to 148 atoms): 72 to 233 s each on 16 vCPUs (AMD EPYC, Intel Xeon).", "optB88-vdW single point on a slab in our DFT code, with a search for lower electronic states, 11 runs (64 to 148 atoms): 21 to 75 s each on 16 vCPUs (AMD EPYC).", "RPBE single point on a slab in our DFT code, with a search for lower electronic states, 11 runs (64 to 148 atoms): 18 to 47 s each on 16 vCPUs (AMD EPYC)."]}